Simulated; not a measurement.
{"formula": "InZrF5", "space_group": "P2_1/c", "property": "electronic permittivity and Born charges", "method": {"name": "HSE06 perturbation theory, with the ions held, on the structure from r²SCAN", "program": "dft", "known_error": "In our tests of HSE06 on 19 crystals without moments, the electronic permittivity was typically 2% from the measured one, and at worst 35% too low."}, "notes": ["The indices and the reflectance, at normal incidence, hold well below the gap and above the vibrations, and the polarisability is by Clausius and Mossotti's relation. A single permittivity is a mean over directions, and the single index and the reflectance follow from the mean electronic permittivity. The principal indices are listed lowest first, and the birefringence is their spread.", "Tensors have x along a and y in the plane of a and b, and a Born tensor is that of the atom at its site's listed position, with a row for each direction of the field. An element's sites are numbered in the structure's order.", "The structure's stability wasn't tested in HSE06.", "The remaining notes are on the crystal's structure and ground state.", "The gap of a halide in r²SCAN is typically 25 to 35% too narrow, by our tests."], "structure": {"cell": {"a": 7.361, "b": 7.972, "c": 7.894, "beta": 113.61}, "sites": [["In", "4e", 0.0185, 0.0951, 0.3006], ["Zr", "4e", 0.4871, 0.663, 0.662], ["F", "4e", 0.195, 0.7104, 0.5963], ["F", "4e", 0.226, 0.2178, 0.6793], ["F", "4e", 0.324, 0.0086, 0.9395], ["F", "4e", 0.477, 0.7128, 0.929], ["F", "4e", 0.485, 0.5627, 0.2051]], "relaxed_in": "r²SCAN", "starting_structure": "a guess, made by putting other elements into another crystal's structure, and relaxing or resizing it with learned potentials"}, "values": {"electronic_permittivity": 3.06, "refractive_index": 1.75, "principal_refractive_indices": [1.717, 1.764, 1.771], "birefringence": 0.054, "reflectance_below_the_gap": 0.074, "electronic_polarisability_Å3_per_formula_unit": 10.3, "electronic_permittivity_tensor": [[3.0, 0, -0.08], [0, 3.11, 0], [-0.08, 0, 3.08]], "born_charges_e": [{"site": "In", "mean": 1.84, "tensor": [[2.07, 0.23, 0], [0.25, 1.66, 0.06], [0.08, 0.11, 1.79]]}, {"site": "Zr", "mean": 5.19, "tensor": [[5.28, 0.02, 0.17], [-0.3, 5.14, 0.12], [0.02, 0.11, 5.15]]}, {"site": "F1", "mean": -1.48, "tensor": [[-2.22, 0.54, -0.06], [0.59, -1.12, -0.13], [-0.16, -0.04, -1.09]]}, {"site": "F2", "mean": -1.5, "tensor": [[-2.0, 0.49, -0.49], [0.41, -1.18, -0.23], [-0.22, -0.22, -1.32]]}, {"site": "F3", "mean": -1.34, "tensor": [[-1.31, -0.27, -0.25], [-0.36, -1.23, 0.42], [-0.38, 0.35, -1.48]]}, {"site": "F4", "mean": -1.36, "tensor": [[-1.02, 0.25, 0.57], [0.22, -0.96, -0.51], [0.57, -0.57, -2.11]]}, {"site": "F5", "mean": -1.36, "tensor": [[-0.81, -0.24, 0.06], [-0.18, -2.32, 0.56], [0.08, 0.6, -0.94]]}]}, "ground_state": {"method": "r²SCAN", "program": "dft", "energy_above_hull_meV_per_atom": 6, "magnetic_order": "none"}, "run_times": {"this_property": ["HSE06 single point (28 atoms, 6 k-points): 20 s on 16 vCPUs (AMD EPYC).", "HSE06 DFPT permittivity and Born charges with their ground state (28 atoms, 6 k-points, further k-points of its own for the field's response): 3.0 min on 16 vCPUs (Intel Xeon).", "Together these used 53 vCPU-minutes."]}}